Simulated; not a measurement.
{"formula": "Rb2K3NaF6", "space_group": "C2/m", "property": "relaxed structure and formation energy", "method": {"name": "r²SCAN", "program": "dft", "known_error": "On oxides and halides in our tests, it missed measured formation enthalpies by 0.07 eV per atom and volumes by 1% on average. Its competing phases and elements may have used any of our builds. Put on one zero, their energies agreed within 0.13 meV per atom in nine of ten, but about one magnetic run in fifty ended in another state."}, "notes": ["A learned potential took the relaxation's first steps, and DFT finished it. No distortion of lower symmetry was looked for, except any that an order of spins or orbitals brings, so the crystal may be unstable against one.", "The hull is built from a list of measured and predicted phases of these elements, in the same method. Most of those were relaxed by a learned potential and then loosely by DFT, which in a few left the potential's cell as it was.", "A label such as K1 counts that element's sites, in the structure's order.", "The formation energy is relative to bcc Rb, bcc K, bcc Na and F₂ molecules.", "Our list of phases has no other structure of this formula, so none was compared.", "The gap of a halide in r²SCAN is typically 25 to 35% too narrow, by our tests."], "structure": {"cell": {"a": 6.572, "b": 11.363, "c": 6.473, "beta": 109.8}, "sites": [["Rb", "4g", 0, 0.1673, 0], ["K", "2c", 0, 0, 0.5], ["K", "4h", 0, 0.3346, 0.5], ["Na", "2b", 0, 0.5, 0], ["F", "4i", 0.2836, 0, 0.2377], ["F", "8j", 0.2372, 0.3474, 0.2516]], "relaxed_in": "r²SCAN", "before_relaxation": {"source": "a calculated one from the Alexandria database", "space_group": "C2/m", "cell": {"a": 6.66, "b": 11.543, "c": 6.607, "beta": 109.63}, "sites": [["Rb", "4g", 0, 0.1674, 0], ["K", "2c", 0, 0, 0.5], ["K", "4h", 0, 0.3359, 0.5], ["Na", "2b", 0, 0.5, 0], ["F", "4i", 0.2804, 0, 0.2374], ["F", "8j", 0.2383, 0.3463, 0.252]]}}, "values": {"formation_energy_eV_per_atom": -2.874, "energy_above_hull_meV_per_atom": 39, "cohesive_energy_eV_per_atom": 3.74, "band_gap_eV": 6.61, "gap_is_direct": false, "least_direct_gap_eV": 6.65, "density_g_per_cm3": 3.11, "volume_Å3_per_atom": 18.95, "magnetic_order": "none", "dimensions_of_bonding": 3, "is_polar": false, "nearest_neighbours_Å": {"Na–F": 2.42, "K–F": 2.59, "Rb–F": 2.74}, "neighbours": {"Rb": "6 F (2 at 2.74 and 4 at 2.75 Å) [RbF₆ octahedron, angles 81 to 94°]", "K1": "6 F (4 at 2.59 and 2 at 2.92 Å) [KF₆ octahedron, uneven bonds, angles 84 to 96°]", "K2": "6 F (2 at 2.59, 2 at 2.61 and 2 at 2.82 Å) [KF₆ octahedron, angles 82 to 94°]", "Na": "6 F (2 at 2.42 and 4 at 2.52 Å) [NaF₆ octahedron, angles 87 to 93°]", "F1": "1 Na at 2.42 Å, 3 K (2 at 2.61 and 1 at 2.92 Å) and 2 Rb at 2.74 Å", "F2": "1 Na at 2.52 Å, 3 K (2 at 2.59 and 1 at 2.82 Å) and 2 Rb at 2.75 Å"}, "shortest_distances_of_other_pairs_Å": {"K–Na": 3.74, "Rb–K": 3.75, "K–K": 3.76, "Rb–Na": 3.78, "Rb–Rb": 3.79}, "lowest_mixture_of_other_formulas": [{"formula": "KF", "space_group": "Fm-3m", "share_of_atoms": 0.5, "formation_energy_eV_per_atom": -2.929, "structure_is_from": "the Materials Project"}, {"formula": "RbF", "space_group": "Fm-3m", "share_of_atoms": 0.333, "formation_energy_eV_per_atom": -2.87, "structure_is_from": "the Materials Project"}, {"formula": "NaF", "space_group": "Fm-3m", "share_of_atoms": 0.167, "formation_energy_eV_per_atom": -2.951, "structure_is_from": "the Materials Project"}], "energy_above_that_mixture_meV_per_atom": 39}, "notes_on_the_results": {"notes": ["No moments survive from a start with parallel spins.", "The band gap is indirect, from the zone-boundary point k = (0, 1, 0) to Γ. The least direct gap lies at Γ. Here k is in the reciprocal axes of the conventional cell."]}, "run_times": {"relaxation_and_ground_state": ["The learned potential PET-MAD, first guess at the structure, which DFT may not use (12 atoms): 8 s on 4 vCPUs (Intel Xeon).", "r²SCAN single point, 2 runs (12 atoms): 12 s (36 k-points, spin-polarised) and 19 s (192 k-points) on 4 vCPUs (Intel Xeon).", "r²SCAN relaxation (12 atoms, 36 k-points, 4 steps): 12 s on 4 vCPUs (Intel Xeon).", "r²SCAN single point with band energies (12 atoms, 36 k-points, bands at 118 k-points): 4 s on 16 vCPUs (AMD EPYC).", "r²SCAN single point with band energies (12 atoms, 36 k-points, bands at 47 k-points): 12 s on 4 vCPUs (Intel Xeon).", "Together these used 5.3 vCPU-minutes."]}}